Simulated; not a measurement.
{"step": "SiCl3N(CH3)2* → SiCl2N(CH3)2* + Cl*", "face": "hexagonal MoSi₂(10-11)", "about": "Part of a network of reactions for the thermal atomic layer deposition of MoSi2 on itself. The slab was cut from the crystal at rev-vdW-DF2's lattice (a = 4.612, c = 6.600 Å), and is 6.8 Å thick, with its lowest 45% of atoms held and Si outermost. In rev-vdW-DF2 it had the lowest surface energy, by only 0.7%, of 24 endings of 6 low-index faces that aren't polar, each in its smallest cell, at chemical potentials midway between those of the film's equilibria with its two neighbouring solids. In rev-vdW-DF2's tests of this slab with Cl, CO and an adatom, a finer k-mesh than the energies' moved an energy of adsorption by up to 0.02 eV (1.5%), a wider cell (where the site was the same) by 0.02 eV (1.3%), and more held layers by 0.03 eV (2.0%), where the percentages are of those energies' mean size. The solid MoSi2 of a cycle's reactions is the usual form, against which this one's static energy is +0.028 eV an atom in rev-vdW-DF2. The film is taken to be this form of the crystal, though it may grow in another, or be amorphous.", "method": "Plane-wave PAW DFT in our DFT code. rev-vdW-DF2 made the structures and vibrations, from starts that learned potentials proposed, and r²SCAN+rVV10, optB88-vdW and RPBE are single points on those structures. optB88-vdW is close kin to rev-vdW-DF2, so their agreement shows little, and RPBE has no dispersion, so it binds large fragments too weakly. A star marks what is adsorbed. Each fragment is alone in its cell on a clean face, where a film that grows is crowded and rough. Energies are electronic, with no zero-point energy unless they say so. The slab is Mo18Si42, with its lowest 27 atoms held, in a cell of 1.07 nm² by 25 Å, with a dipole correction. Its k-mesh is 2×2 shifted for structures and 3×3 for energies, which are extrapolated from a Gaussian smearing of 0.2 eV. Each energy had a search for lower electronic states. rev-vdW-DF2's also tested for a magnet, and the other methods have spin only where it found one. Wavenumbers are with the slab held still, so by the reduced mass the stretch of a bond to one of its atoms is too low, by up to about half where that atom is much the lighter. Reactants and products are each at their lowest found, and apart, from runs that aren't among those timed here. For a metal complex that any cycle doses, a whole silane, H2, O2, O3 and N2O, that is only among the forms in which it lands from the gas. Free molecules and solids were relaxed in rev-vdW-DF2 too, in cells and meshes of their own, and each method has one cutoff for them and the slab. Atoms count as bonded within 1.22 times the sum of their covalent radii plus 0.1 Å, and hollows of different stacking aren't told apart.", "search": "The learned potential PET-MAD began 18 scans and 40 guesses with the bonds half made, and refined the lowest, which it also tried at 24 other places. Another learned potential climbed from 32 copies of the lowest tops. DFT tried 2 of the lowest paths, and a lower one may exist. Moves between sites and conformers are taken to be faster than the step. One calculator jumped between all these structures, which is the likely cause of any warning on its trajectory's energy.", "known_errors": ["Against 15 barriers of small molecules on Ru, Rh, Ir and NiAl, derived from measurements (three are those of functionals that match molecular beams, one of them RPBE), the mean absolute error was 0.41 eV (46% of the mean size) in rev-vdW-DF2, 0.50 (55%) in r²SCAN+rVV10, 0.35 (39%) in optB88-vdW and 0.16 (18%) in RPBE. On average rev-vdW-DF2 put the 7 from the gas 0.56 eV (77%) too low, the 5 splittings on the surface 0.29 eV (31%) too low and the 3 recombinations 0.28 eV (22%) too high. In rev-vdW-DF2, 29 differences between them of over 0.2 eV (0.87 on average) were 58% off, and 86% had the right sign. So rev-vdW-DF2 missed our pass mark (0.2 eV and 25%, with differences under 50% off and 85% right in sign). RPBE met it. Trends between faces are barely tested. No measured case had a halogen, a precursor or a large ligand, or was on Mo or a silicide.", "A random 162 steps were searched again on PET-MAD alone, about three times as hard and from another seed. In rev-vdW-DF2 its top was over 0.1 eV lower (about 14% of a typical barrier) in 24, and that much higher in 11. Only 10 of the lower ones were converged saddles that lead to the products, and those were at most 0.5 eV lower.", "As a test of the program alone, VASP made r²SCAN+rVV10 single points on the same structures for 1099 steps of smaller fragments without spin. Its barriers differed from our DFT code's by a mean 0.004 eV (0.6% of their mean size), and by at most 0.03."], "outcome": "The top is a saddle that was converged on DFT's forces, with a negative curvature along its mode. DFT relaxations from its two sides gave the structures before and after it. Those could stop at 0.05 eV/Å, so either may be a shelf and no true minimum. The saddle's mode hardly changes the reacting Si–Cl distance, so it's mainly another motion, such as a turn, a slide or an approach to the slab.", "top_above_the_reactants_eV": {"rev-vdW-DF2": 0.67, "r²SCAN+rVV10": 0.77, "optB88-vdW": 0.75, "RPBE": 1.24, "range": "0.57 eV, 66% of their mean size (0.10 eV without RPBE)"}, "top_above_the_free_molecule_eV": {"rev-vdW-DF2": 0.01, "r²SCAN+rVV10": 0.09, "optB88-vdW": -0.05, "RPBE": 1.56, "range": "1.61 eV, 377% of their mean size (0.14 eV without RPBE)", "signs": "differ"}, "reaction_energy_eV": {"rev-vdW-DF2": -1.21, "r²SCAN+rVV10": -1.31, "optB88-vdW": -1.04, "RPBE": -0.41, "range": "0.90 eV, 91% of their mean size (0.27 eV without RPBE)", "signs": "agree"}, "rates": {"about": "By transition-state theory, at kT/h over the highest in free energy of the top and the two sides, with no tunnelling, diffusion or count of equivalent paths. Where two fragments meet, a constant is per site, and is to be multiplied by both coverages. The adsorbate's atoms vibrate harmonically on a rigid slab, with imaginary modes and those under 50 cm⁻¹ raised to that, which understates the entropy of what is loosely bound.", "°C": [200, 300, 400], "forward": {"rev-vdW-DF2_zero_point_change_to_the_top_eV": -0.01, "rev-vdW-DF2_prefactor_over_the_top_at_300_°C_per_s": "9.8e+10", "log10_rate_constant_per_s": {"rev-vdW-DF2": [4.0, 5.3, 6.1], "r²SCAN+rVV10": [3.0, 4.4, 5.4], "optB88-vdW": [3.2, 4.5, 5.5], "RPBE": [-2.0, 0.2, 1.8], "range": [6.0, 5.1, 4.3], "range_without_RPBE": [1.0, 0.9, 0.7]}}, "backward": {"rev-vdW-DF2_zero_point_change_to_the_top_eV": -0.03, "rev-vdW-DF2_prefactor_over_the_top_at_300_°C_per_s": "1.0e+13", "log10_rate_constant_per_s": {"rev-vdW-DF2": [-6.7, -3.2, -0.8], "r²SCAN+rVV10": [-8.8, -5.0, -2.3], "optB88-vdW": [-5.8, -2.5, -0.2], "RPBE": [-4.3, -1.3, 0.9], "range": [4.5, 3.7, 3.2], "range_without_RPBE": [3.0, 2.5, 2.1]}}, "from_the_gas": {"about": "Of an ideal gas that is trapped at every collision, and then either leaves or takes this step, on 15 sites a nm².", "collisions_per_site_and_s_at_10_Pa": [6000.0, 5500.0, 5100.0], "log10_chance_per_collision": {"rev-vdW-DF2": [-7.0, -6.8, -6.7], "r²SCAN+rVV10": [-7.9, -7.5, -7.3], "optB88-vdW": [-6.4, -6.3, -6.2], "RPBE": [-23.6, -20.5, -18.3], "range": [17.2, 14.2, 12.1], "range_without_RPBE": [1.5, 1.2, 1.1]}}}, "in_rev-vdW-DF2": {"apart": {"SiCl3N(CH3)2*": "no bond to the slab", "SiCl2N(CH3)2*": "N to 1 Si; Si to 1 Mo and 1 Si", "Cl*": "Cl to 1 Mo and 1 Si"}, "along_the_path": {"before": {"eV_against_the_top_on_the_structures_mesh": -0.59, "parting_Si10–Cl12_Å": 2.05, "bonded": "no bond to the slab"}, "top": {"eV_against_the_top_on_the_structures_mesh": 0.0, "parting_Si10–Cl12_Å": 2.19, "bonded": "N to 1 Si; Si to 1 Si"}, "after": {"eV_against_the_top_on_the_structures_mesh": -0.92, "parting_Si10–Cl12_Å": 3.34, "bonded": "N to 1 Si; Si to 1 Si; Cl to 1 Si"}}, "at_the_top": {"bonds_to_the_slab_Å": {"N5–Si(s)": [2.0], "Si10–Si(s)": [2.42]}, "own_bonds_Å": {"C1–N5": 1.49, "N5–C6": 1.49, "N5–Si10": 2.09, "Si10–Cl11": 2.13, "Si10–Cl12": 2.19, "Si10–Cl13": 2.09}, "bader_charge_e": -0.56, "bader_charges_e": {"C1": 0.27, "N5": -1.38, "C6": 0.25, "Si10": 2.26, "Cl11": -0.71, "Cl12": -0.7, "Cl13": -0.74}, "work_function_eV": {"clean": 5.07, "with_it": 5.3}, "largest_move_of_a_slab_atom_Å": 0.29, "wavenumbers_cm-1": "44i 37 58 73 87 118 137 158 192 213 222 246 257 258 267 334 359 423 447 496 508 846 980 1058 1089 1126 1188 1376 1399 1410 1424 1429 1443 2921 2925 2997 3000 3038 3051", "structure_Å": "C1 0.00 0.00 2.25; H2 0.11 -0.14 3.33; H3 -0.63 0.89 2.06; H4 0.98 0.16 1.79; N5 -0.65 -1.21 1.66; C6 -2.05 -1.30 2.16; H7 -2.65 -0.48 1.73; H8 -2.06 -1.23 3.25; H9 -2.49 -2.26 1.85; Si10 0.37 -2.92 2.27; Cl11 -0.29 -2.62 4.28; Cl12 0.21 -5.09 2.55; Cl13 2.36 -2.33 2.52; Si(s) -0.76 -1.09 -0.33; Si(s) 0.34 -3.38 -0.11"}}, "notes": ["SiCl3N(CH3)2* is taken as it lands from the gas, with no full bond from its Si to the slab. A form with one may be much lower, and may be the one in which it lands on another face.", "In RPBE the reactant lies above the free molecule at this structure, so that method's rates here mean little."], "run_times": ["a search for a fragment's poses with the learned potential PET-MAD (73 atoms): 726 s on 16 vCPUs (Intel Xeon).", "a search for a step's saddles with the learned potential PET-MAD (73 atoms): 1,785 s on 16 vCPUs (Intel Xeon).", "rev-vdW-DF2 search for a saddle and its ends in our DFT code, with the learned potential PET-MAD choosing the steps, 2 runs (73 atoms): 266 to 1,340 s each on 16 vCPUs (AMD EPYC, Intel Xeon).", "rev-vdW-DF2 relaxation of a slab in our DFT code (60 atoms): 35 s on 16 vCPUs (Intel Xeon).", "rev-vdW-DF2 single point on a slab in our DFT code, with a search for lower electronic states, 3 runs (60 to 73 atoms): 21 to 266 s each on 16 vCPUs (AMD EPYC, Intel Xeon).", "r²SCAN+rVV10 single point on a slab in our DFT code, with a search for lower electronic states, 2 runs (60 to 73 atoms): 94 to 186 s each on 16 vCPUs (Intel Xeon).", "optB88-vdW single point on a slab in our DFT code, with a search for lower electronic states, 2 runs (60 to 73 atoms): 35 to 38 s each on 16 vCPUs (AMD EPYC, Intel Xeon).", "RPBE single point on a slab in our DFT code, with a search for lower electronic states, 2 runs (60 to 73 atoms): 33 to 80 s each on 16 vCPUs (Intel Xeon).", "searches for saddles and their ends with a learned potential, and not DFT (73 atoms): 26 s on one shared H100.", "rev-vdW-DF2 force constants of an adsorbate by finite differences in our DFT code, 3 runs (73 atoms): 301 to 621 s each on 16 vCPUs (AMD EPYC, Intel Xeon)."]}